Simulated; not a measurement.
{"material": "amorphous SiO₂/largely crystalline HfO₂ with an oxide layer of 50% Dy and 50% W", "family": "dipole layers between amorphous silica and largely crystalline hafnia", "design": {"dopant": "Dy", "codopant": "W", "share": 50}, "added_cations_1e14_per_cm2": {"Dy": 3.63, "W": 3.63}, "method": "Learned potentials made this structure. NEP89 quenched the two films, and PET-MAD relaxed them, and then, with every mass set to 25 u, melted the middle of the stack at 5000 K, held it at 3200 K for 4.5 ps, cooled it to 1400 K in 9 ps and then to 100 K, and relaxed it. r²SCAN in our DFT code at 500 eV (PAW, Γ point, dipole correction) then relaxed it for up to 12 steps, towards 0.12 eV/Å. Atoms tagged 0 stayed where the potentials put them, and those tagged 2 moved as one body. The undoped stacks' and crystalline oxides' values were calculated beforehand in our DFT code, with the same PAW files. A threshold shift is the vacuum step of a blank, which is the same stack with a layer of HfO₂, less this stack's. The learned potential is poor for open 4f shells, so it melted Y in place of Dy, and only the DFT relaxation tells the two apart. There Dy is trivalent, with its 4f electrons held in the core, so their levels are left out of the gap.", "check_against_measurements": "This method missed its check: for six elements, differences between mean shifts were 0.32 V off, where 0.25 was allowed and predicting no change gives 0.44. That supports a large change's direction, and not its size. The other quantities are unchecked. Measured with Dy alone, in other stacks: about −0.25 V from a 1 nm cap, of which an unknown share reached the interface (Van Elshocht et al., Journal of Vacuum Science and Technology B 27, 209, 2009). No measured shift was compared for W.", "limits": "There is no silicon channel, gate metal or fixed charge, and the layer was put at the interface by hand. The potentials have no explicit long-range electrostatics. PET-MAD's energies favour large dipoles more than r²SCAN's do, so it probably exaggerates differences between layers. The slab's free faces can set its gap. The melt's height is fixed by an assumed volume for each oxide, which the added thickness mostly repeats.", "note": "This is one small glass. Its step scatters from glass to glass by 0.6 to 1.2 V, depending on the layer, so only the mean of many is a prediction. A state's shares are as our DFT code divides it among the atoms, and another division would give other shares.", "caution": "Some of these results are doubtful; see the notes after them.", "zero_of_the_shifts": "The blank only adds HfO₂ to HfO₂, which should shift nothing, yet its vacuum step lies 0.26 ± 0.05 V from that of the stack with no layer, for an unknown cause. So the zero of these shifts is unsure by about that much, and those from the blank were mostly more negative than the measured ones.", "threshold_shift_of_all_cells_V": {"mean": -0.297, "standard_error": 0.073, "cells": 128, "mean_from_the_stack_with_no_layer": -0.032}, "r2SCAN": {"vacuum_step_hafnia_less_silica_eV": -1.417, "slab_gap_eV": 3.017, "highest_filled_state_shares": {"O": 0.95, "Si": 0.01, "Hf": 0.02, "W": 0.01, "Dy": 0.02}, "lowest_empty_state_shares": {"O": 0.39, "Si": 0.01, "Hf": 0.03, "W": 0.57, "Dy": 0.0}, "threshold_shift_V": -0.263, "largest_force_left_eV_per_angstrom": 0.1, "dopants": {"Dy": {"effective_coordination_number": 5.69, "oxygen_bond_angstrom": 2.266, "share_of_its_oxygens_on_Si": 0.24, "share_of_its_oxygens_on_Hf": 0.57}, "W": {"effective_coordination_number": 4.54, "oxygen_bond_angstrom": 1.837, "share_of_its_oxygens_on_Si": 0.33, "share_of_its_oxygens_on_Hf": 0.39}}, "Si_O_Si_bridges": 41, "oxygens_on_one_Si": 14, "O_O_bonds": 0}, "structure_from_the_learned_potentials": {"cell_angstrom": [10.5, 10.5, 30.0], "elements": "O O Si O O Si O Si Si O O O Si O O O O O O O O O O Si O O O O O Si Si O Si Si O O O O Si O O O O Si Si O Si Si Si O O Si Si O Si O O O Si O O O Si O Si O O Si O O O Si O O Hf O O O Hf O Hf O O O O O O Hf O O Hf O O O O O Hf O Hf O Hf O Hf O Hf Hf O Hf Hf Hf O Hf O O Hf O O Hf O Hf O Hf O O O O O O O O Hf Hf O Hf O O O O Hf O Hf O O O O W Dy O O O O O O Dy O O O W O Dy O O O O O O W Dy W O", "tags": "10111001000001111011110001100110010111100010001010000010110100100001101012122121121112211211112112221122221222212121212211221221111211122221121211111111111111111111111111", "positions_angstrom": [[0.355, 6.632, 15.125], [4.267, 9.809, 8.781], [2.382, 2.76, 10.475], [10.496, 0.85, 16.624], [1.346, 2.239, 11.651], [1.011, 0.326, 6.734], [6.202, 9.382, 6.861], [7.438, 0.706, 14.417], [4.406, 6.244, 7.203], [1.91, 1.123, 5.633], [3.037, 5.492, 7.593], [6.726, 3.792, 5.173], [10.164, 8.204, 6.621], [1.176, 6.663, 9.977], [8.994, 0.308, 14.545], [5.846, 7.807, 17.215], [8.099, 3.042, 11.683], [7.624, 4.59, 7.591], [2.57, 9.584, 10.717], [6.949, 0.64, 12.915], [3.541, 3.551, 11.311], [2.977, 1.433, 9.778], [8.337, 10.475, 7.851], [10.288, 6.881, 9.163], [7.386, 8.302, 8.9], [1.843, 3.799, 9.339], [7.564, 9.166, 11.3], [5.408, 3.419, 7.455], [9.9, 5.67, 8.157], [3.473, 9.782, 12.099], [6.537, 10.392, 11.552], [10.489, 1.35, 7.44], [3.357, 1.663, 6.159], [1.983, 1.835, 13.104], [8.288, 2.269, 6.52], [8.01, 2.711, 17.416], [0.936, 1.417, 14.281], [2.524, 4.576, 17.104], [7.688, 7.8, 10.406], [9.252, 4.658, 5.669], [2.946, 2.609, 7.44], [0.332, 9.541, 6.008], [5.024, 9.854, 11.653], [2.288, 4.052, 7.769], [7.985, 3.82, 6.201], [8.599, 2.178, 9.155], [7.528, 2.436, 10.338], [4.647, 9.438, 7.24], [2.852, 10.394, 9.308], [0.233, 6.815, 5.986], [1.908, 10.267, 7.958], [6.268, 4.406, 8.444], [8.918, 1.454, 7.758], [4.84, 5.424, 5.837], [6.618, 2.576, 16.617], [10.433, 8.205, 8.235], [0.952, 7.226, 12.724], [6.519, 3.736, 9.892], [7.622, 9.087, 7.515], [9.21, 7.17, 10.334], [4.16, 0.255, 6.387], [5.475, 5.844, 8.411], [0.024, 0.291, 15.107], [4.175, 7.852, 6.993], [10.364, 5.351, 6.625], [8.543, 8.26, 6.462], [1.026, 4.237, 6.768], [1.593, 6.358, 11.486], [3.061, 0.674, 12.835], [4.233, 2.712, 5.243], [6.65, 1.07, 10.434], [5.255, 3.833, 5.858], [7.572, 4.507, 20.068], [6.694, 0.728, 24.766], [6.572, 2.621, 20.696], [6.697, 4.228, 24.776], [1.443, 0.726, 24.767], [4.195, 9.687, 17.164], [2.739, 9.469, 24.398], [0.34, 0.726, 21.149], [6.186, 5.946, 20.426], [9.464, 2.476, 23.007], [8.561, 9.63, 20.246], [6.51, 10.06, 15.198], [5.926, 1.148, 17.148], [9.136, 7.728, 24.819], [6.742, 5.975, 22.815], [3.99, 3.952, 18.251], [5.383, 4.266, 21.251], [6.739, 9.478, 22.809], [1.362, 5.74, 20.619], [0.384, 9.424, 19.105], [0.497, 7.755, 21.141], [5.492, 7.756, 21.183], [6.743, 2.485, 22.813], [2.553, 4.121, 20.001], [9.008, 3.901, 18.732], [1.491, 5.972, 22.815], [2.741, 2.472, 24.401], [6.695, 7.729, 24.768], [3.763, 7.714, 18.151], [5.783, 0.69, 21.191], [7.99, 9.475, 24.393], [4.211, 9.471, 23.007], [0.077, 0.726, 23.293], [7.992, 2.474, 24.397], [5.86, 9.974, 18.955], [7.991, 5.975, 24.4], [2.74, 5.97, 24.402], [0.076, 7.725, 23.294], [3.884, 7.722, 24.825], [4.088, 0.71, 18.901], [3.889, 4.221, 24.827], [4.796, 5.916, 18.91], [5.325, 7.723, 23.297], [9.542, 7.566, 17.598], [4.214, 5.973, 23.014], [6.666, 9.368, 20.686], [1.443, 7.722, 24.77], [0.08, 4.226, 23.297], [0.219, 2.472, 18.92], [1.618, 9.676, 20.642], [9.136, 0.723, 24.818], [9.462, 9.476, 23.001], [7.787, 5.5, 17.603], [3.884, 0.717, 24.82], [1.494, 2.482, 22.814], [1.01, 4.903, 12.087], [0.247, 4.125, 21.227], [2.753, 0.972, 20.406], [9.55, 7.903, 19.633], [5.33, 4.225, 23.301], [3.274, 9.199, 19.489], [1.362, 2.505, 20.603], [2.791, 3.13, 13.732], [4.216, 2.475, 23.013], [1.489, 9.473, 22.811], [9.139, 4.223, 24.821], [5.325, 0.723, 23.295], [7.549, 7.379, 19.634], [2.001, 7.887, 14.54], [1.446, 4.225, 24.775], [5.089, 2.451, 19.337], [9.464, 5.975, 23.011], [7.025, 2.143, 15.073], [0.127, 5.437, 13.737], [1.178, 2.832, 16.651], [3.196, 6.109, 11.602], [0.799, 9.401, 14.899], [8.929, 5.498, 13.307], [10.221, 5.863, 19.432], [3.257, 8.65, 13.22], [8.277, 2.081, 19.87], [7.146, 4.904, 12.148], [2.669, 7.536, 16.475], [5.195, 4.765, 13.238], [10.255, 4.354, 17.202], [3.488, 4.686, 12.873], [7.838, 7.152, 15.415], [9.413, 0.605, 18.698], [6.807, 6.623, 11.007], [2.685, 5.752, 14.115], [7.808, 9.369, 17.44], [3.052, 2.039, 17.8], [0.36, 3.971, 14.626], [2.212, 6.774, 19.073], [6.057, 9.785, 16.966], [0.912, 6.146, 17.301], [7.753, 7.193, 17.111], [5.492, 3.686, 16.863]]}, "structure_after_r2SCAN": {"cell_angstrom": [10.5, 10.5, 30.0], "elements": "O O Si O O Si O Si Si O O O Si O O O O O O O O O O Si O O O O O Si Si O Si Si O O O O Si O O O O Si Si O Si Si Si O O Si Si O Si O O O Si O O O Si O Si O O Si O O O Si O O Hf O O O Hf O Hf O O O O O O Hf O O Hf O O O O O Hf O Hf O Hf O Hf O Hf Hf O Hf Hf Hf O Hf O O Hf O O Hf O Hf O Hf O O O O O O O O Hf Hf O Hf O O O O Hf O Hf O O O O W Dy O O O O O O Dy O O O W O Dy O O O O O O W Dy W O", "tags": "10111001000001111011110001100110010111100010001010000010110100100001101012122121121112211211112112221122221222212121212211221221111211122221121211111111111111111111111111", "positions_angstrom": [[0.325, 6.628, 15.019], [4.267, 9.809, 8.781], [2.397, 2.752, 10.457], [10.442, 0.848, 16.523], [1.357, 2.229, 11.623], [1.011, 0.326, 6.734], [6.202, 9.382, 6.861], [7.412, 0.739, 14.293], [4.406, 6.244, 7.203], [1.91, 1.123, 5.633], [3.037, 5.492, 7.593], [6.726, 3.792, 5.173], [10.164, 8.204, 6.621], [1.202, 6.647, 9.918], [8.971, 0.35, 14.406], [5.838, 7.842, 17.043], [8.052, 2.984, 11.676], [7.624, 4.59, 7.591], [2.538, 9.582, 10.695], [6.908, 0.666, 12.803], [3.563, 3.531, 11.295], [3.001, 1.432, 9.761], [8.337, 10.475, 7.851], [10.288, 6.881, 9.163], [7.386, 8.302, 8.9], [1.846, 3.793, 9.333], [7.544, 9.135, 11.289], [5.408, 3.419, 7.455], [9.9, 5.67, 8.157], [3.465, 9.769, 12.058], [6.511, 10.366, 11.473], [10.489, 1.35, 7.44], [3.357, 1.663, 6.159], [1.997, 1.82, 13.068], [8.288, 2.269, 6.52], [7.978, 2.784, 17.268], [0.94, 1.414, 14.232], [2.484, 4.588, 16.955], [7.688, 7.774, 10.394], [9.252, 4.658, 5.669], [2.946, 2.609, 7.44], [0.332, 9.541, 6.008], [5.003, 9.826, 11.582], [2.288, 4.052, 7.769], [7.985, 3.82, 6.201], [8.599, 2.178, 9.155], [7.501, 2.401, 10.315], [4.647, 9.438, 7.24], [2.852, 10.394, 9.299], [0.233, 6.815, 5.986], [1.908, 10.267, 7.958], [6.268, 4.406, 8.444], [8.918, 1.454, 7.758], [4.84, 5.424, 5.837], [6.596, 2.616, 16.47], [10.433, 8.205, 8.235], [0.962, 7.205, 12.633], [6.507, 3.717, 9.882], [7.622, 9.087, 7.515], [9.22, 7.167, 10.335], [4.16, 0.255, 6.387], [5.475, 5.844, 8.411], [-0.018, 0.296, 15.01], [4.175, 7.852, 6.993], [10.364, 5.351, 6.625], [8.543, 8.26, 6.462], [1.026, 4.237, 6.768], [1.628, 6.331, 11.418], [3.077, 0.663, 12.802], [4.233, 2.712, 5.243], [6.627, 1.03, 10.34], [5.255, 3.833, 5.858], [7.546, 4.54, 19.919], [6.671, 0.761, 24.594], [6.551, 2.665, 20.53], [6.674, 4.26, 24.604], [1.42, 0.759, 24.595], [4.17, 9.721, 17.003], [2.716, 9.501, 24.226], [0.3, 0.762, 20.961], [6.161, 5.976, 20.255], [9.441, 2.508, 22.835], [8.537, 9.661, 20.087], [6.487, 10.098, 15.069], [5.938, 1.185, 17.031], [9.113, 7.76, 24.647], [6.719, 6.007, 22.643], [3.966, 3.989, 18.082], [5.35, 4.304, 21.079], [6.716, 9.51, 22.637], [1.341, 5.77, 20.462], [0.365, 9.44, 18.936], [0.46, 7.787, 20.975], [5.455, 7.782, 21.01], [6.72, 2.517, 22.641], [2.519, 4.157, 19.835], [8.995, 3.936, 18.592], [1.468, 6.005, 22.643], [2.718, 2.504, 24.228], [6.672, 7.762, 24.596], [3.745, 7.752, 18.017], [5.752, 0.723, 21.015], [7.967, 9.507, 24.221], [4.188, 9.503, 22.835], [0.054, 0.758, 23.121], [7.968, 2.506, 24.225], [5.811, 9.975, 18.816], [7.968, 6.007, 24.228], [2.717, 6.002, 24.23], [0.053, 7.757, 23.122], [3.861, 7.754, 24.653], [4.062, 0.756, 18.782], [3.866, 4.253, 24.655], [4.779, 5.938, 18.733], [5.302, 7.755, 23.125], [9.51, 7.589, 17.432], [4.19, 6.005, 22.842], [6.647, 9.389, 20.524], [1.42, 7.754, 24.598], [0.057, 4.258, 23.125], [0.212, 2.496, 18.749], [1.582, 9.707, 20.48], [9.112, 0.755, 24.646], [9.439, 9.509, 22.829], [7.746, 5.532, 17.456], [3.86, 0.749, 24.648], [1.47, 2.514, 22.641], [1.026, 4.884, 12.004], [0.215, 4.154, 21.05], [2.726, 1.004, 20.281], [9.526, 7.938, 19.458], [5.307, 4.257, 23.129], [3.24, 9.239, 19.345], [1.344, 2.541, 20.433], [2.804, 3.108, 13.708], [4.193, 2.507, 22.841], [1.466, 9.505, 22.639], [9.116, 4.256, 24.648], [5.302, 0.755, 23.123], [7.533, 7.412, 19.486], [1.956, 7.896, 14.456], [1.423, 4.257, 24.603], [5.069, 2.498, 19.174], [9.44, 6.007, 22.839], [7.001, 2.18, 14.93], [0.12, 5.424, 13.634], [1.148, 2.827, 16.527], [3.225, 6.071, 11.557], [0.739, 9.399, 14.79], [8.926, 5.492, 13.184], [10.214, 5.897, 19.257], [3.246, 8.636, 13.168], [8.26, 2.127, 19.711], [7.123, 4.865, 12.114], [2.649, 7.55, 16.356], [5.2, 4.767, 13.231], [10.232, 4.371, 17.056], [3.493, 4.67, 12.855], [7.82, 7.145, 15.243], [9.396, 0.638, 18.568], [6.808, 6.578, 10.953], [2.64, 5.73, 14.06], [7.786, 9.413, 17.29], [3.014, 2.059, 17.675], [0.319, 3.953, 14.523], [2.21, 6.808, 18.94], [6.032, 9.825, 16.838], [0.89, 6.158, 17.181], [7.73, 7.213, 16.939], [5.449, 3.711, 16.684]]}, "notes_on_the_results": {"known_limit": "Where our DFT code holds a lanthanide's 4f shell in the core, it uses pslibrary's PAW files with an added f projector. That projector was set by agreement with VASP, so a repeat in VASP isn't wholly independent. "}, "run_times": ["melt and quench of 2 cells with the learned potential PET-MAD, 64 runs (170 atoms): 2,054 to 5,430 s each on 4 vCPUs (AMD EPYC, Intel Xeon).", "r²SCAN relaxation in our DFT code, 128 runs (170 atoms): 115 to 960 s each on 16 vCPUs (AMD EPYC, Intel Xeon).", "HSE06 single point in our DFT code, 4 runs (170 atoms): 704 to 1,156 s each on 16 vCPUs (AMD EPYC, Intel Xeon)."]}